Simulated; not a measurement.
{"formula": "Mg2Pd3Ga2", "space_group": "C2/m", "property": "plasma frequency and Fermi velocity", "method": {"name": "r²SCAN", "program": "The DFT code and BoltzTraP2 26.3.1", "known_error": "In our tests on 28 metals, its plasma frequencies missed the measured ones by 13% in the median and were mostly too high, most of all in the magnets Fe and FeSn, at 1.7 and 2.6 times the measured."}, "notes": ["BoltzTraP2 interpolated the bands from 1276 irreducible k-points. The sums over the Fermi surface are at 300 K, without spin–orbit coupling. The plasma frequency is Drude's, unscreened. All electrons are taken to have one mean free path λ, which isn't calculated. Correlations that make electrons heavier are left out."], "structure": {"cell": {"a": 7.632, "b": 4.398, "c": 7.28, "beta": 110.15}, "sites": [["Mg", "4i", 0.3813, 0, 0.146], ["Pd", "2a", 0, 0, 0], ["Pd", "4i", 0.2492, 0, 0.7433], ["Ga", "4i", 0.1245, 0, 0.3789]], "relaxed_in": "r²SCAN", "starting_structure": "a calculated one from the Alexandria database"}, "values": {"plasma_frequency_eV": 5.85, "rms_fermi_velocity_1e5_m_per_s": 8.91, "resistivity_times_mean_free_path_1e-16_ohm_m2": 13.1, "lowest_plasma_frequency_eV": 5.62, "highest_plasma_frequency_eV": 5.98, "resistivity_times_mean_free_path_along_best_axis_1e-16_ohm_m2": 12.8, "resistivity_times_mean_free_path_along_worst_axis_1e-16_ohm_m2": 13.7}, "ground_state": {"method": "r²SCAN", "program": "dft", "energy_above_hull_meV_per_atom": 21, "magnetic_order": "none"}, "notes_on_the_results": {"notes": ["The plasma frequency is 5.98 eV at 5° from a, 5.95 along b and 5.62 at 5° from the normal to the ab plane, with a root mean square of 5.85. On their own k-mesh, these sums have 0.27 states per eV and atom at the Fermi level.", "The resistivity times λ is 12.8 × 10⁻¹⁶ Ω m² at 9° from a, 12.9 along b and 13.7 at 9° from the normal to the ab plane, with a harmonic mean of 13.1.", "The remaining notes are on the crystal's structure and ground state.", "The crystal's structure is within 0.1 Å of space group R-3m."]}, "run_times": {"this_property": ["r²SCAN single point with band energies, 5 runs (7 atoms, 405 k-points): from 8 s (bands at 320 k-points) to 17 s (bands at 1,276 k-points) on 16 vCPUs (AMD EPYC), summing to 56 s.", "BoltzTraP2, band interpolation and Boltzmann transport, 3 runs (7 atoms, 5 bands): from 12 s (205 irreducible k-points) to 16 s (1,276 irreducible k-points) on 4 vCPUs (Intel Xeon), summing to 42 s.", "Together these used 18 vCPU-minutes."]}}